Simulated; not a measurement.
{"formula": "La7Zn3N2", "space_group": "Cmmm", "property": "Bader charges", "method": {"name": "r²SCAN, with Bader's analysis of the density", "program": "our DFT code", "known_error": "In our tests on over 100 crystals, our DFT code's and VASP's mean charges of an element differed by 0.01 e in the median, and by about 0.3 e at most, in perchlorates, where our DFT code's match a calculation with all the electrons."}, "notes": ["Sites are numbered by element in the order of the structure's list, and are given only where an element's atoms differ by 0.05 e or more.", "A Bader charge is not an oxidation state: in a salt it's usually smaller, and in an alloy it also counts how the atoms share the space.", "Our own script averages the atoms' charges, and gives any maximum of the density on a bond between two like atoms of a non-metal or metalloid to those atoms.", "Electrons between the atoms, as in an electride, count as an atom's unless the density has a maximum there."], "structure": {"cell": {"a": 5.087, "b": 24.334, "c": 5.035}, "sites": [["La", "2a", 0, 0, 0], ["La", "4i", 0, 0.2071, 0], ["La", "4i", 0, 0.3998, 0], ["La", "4j", 0, 0.1053, 0.5], ["Zn", "2c", 0.5, 0, 0.5], ["Zn", "4j", 0, 0.2992, 0.5], ["N", "4i", 0, 0.106, 0]], "relaxed_in": "r²SCAN", "starting_structure": "a calculated one from the Alexandria database"}, "values": {"mean_charges_e": {"La": 1.13, "Zn": -1.41, "N": -1.84}, "charges_of_unlike_sites_e": {"La1": 1.08, "La2": 1.06, "La3": 1.18, "La4": 1.18, "Zn1": -1.65, "Zn2": -1.3}, "mean_basin_volumes_Å3": {"La": 25.9, "Zn": 33.8, "N": 14.3}}, "ground_state": {"method": "r²SCAN", "program": "our DFT code", "energy_above_hull_meV_per_atom": 75, "magnetic_order": "none"}, "run_times": {"this_property": ["Our DFT code, r²SCAN single point with Bader charges (12 atoms, 280 k-points): 16 s on 16 vCPUs (AMD EPYC)."]}}